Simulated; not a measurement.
{"series": "Core levels after adsorption of NMe3 on monoclinic HfO₂(-111)", "what_changes": "how the surface is ended", "about": "These values are gathered from the members' own records, and the series may have further members that aren't given here. A pair of members is compared in the methods that have both. The methods disagree on it if two put it in opposite orders, each by more than any stated margin, and it's otherwise too close to tell if one is within that margin. Signs are counted likewise. A percentage is null where the mean size is within the margin. Agreement between methods doesn't show that they're right.", "quantities": [{"quantity": "N 1s binding energy from the clean face's vacuum level, in eV", "methods_and_checks": ["Plane-wave PAW DFT in VASP 6.6.1, as the difference of total energies with and without a core hole, corrected on a surface for the hole's periodic images. Each functional takes the same structure, which r²SCAN+rVV10 in our DFT code relaxed, mostly from a learned potential's proposal. Each element's binding energies are tied to one measured line, so the functionals' agreement on their size shows little, and it's their changes between members that test them. The runs have a frozen core, and on our test molecules r²SCAN's 2p shifts of Al, Si, P and S were on average 6 to 7% larger than all-electron PySCF's, by up to 0.6 eV, and some metals' were off by as large a share or more. A small shift whose initial- and final-state parts nearly cancel can be off by a larger one. A member with unlike atoms of an element gives the sort that its note names. Unless the quantity names an element, that atom can be of another element from one member to the next, as the one that binds comes first. Outside metals each face has its own zero, its vacuum level, so a change of binding energy between faces includes that of their potentials, and spectra wouldn't show it as it stands. Members can differ in their site and coverage, and their own records have the known errors."], "members": [{"member": "bare monoclinic HfO₂(-111)", "note": "1s of N in NMe3, bonded to 3 C, and to Hf of the surface; its sort is unchecked against measurements", "r²SCAN": 405.53, "HSE06": 405.59, "PBEsol": 405.64}, {"member": "fluorinated monoclinic HfO₂(-111), with 18.3 F per nm²", "note": "1s of N in NMe3, bonded to 3 C, and to Hf of the surface; its sort is unchecked against measurements", "r²SCAN": 406.67, "HSE06": 406.8, "PBEsol": 406.75}, {"member": "hydroxylated monoclinic HfO₂(-111), with 2.3 terminal OH and 2.3 bridging OH per nm²", "note": "1s of N in NMe3, bonded to 3 C, and to Hf of the surface; its sort is unchecked against measurements", "r²SCAN": 404.82, "HSE06": 404.89, "PBEsol": 404.93}], "agreement": {"margin": 0.1, "all methods": {"on_each_member's_sign": {"agree": 3, "disagree": 0}, "on_each_pair's_order": {"agree": 3, "disagree": 0}}, "HSE06 against r²SCAN": {"on_each_member's_sign": {"agree": 3, "disagree": 0}, "on_each_pair's_order": {"agree": 3, "disagree": 0}, "mean_difference": 0.0867, "mean_absolute_difference_as_percent_of_the_mean_size": 0.0, "mean_absolute_difference_in_changes_between_members_as_percent_of_their_mean_size": 3.8}, "PBEsol against r²SCAN": {"on_each_member's_sign": {"agree": 3, "disagree": 0}, "on_each_pair's_order": {"agree": 3, "disagree": 0}, "mean_difference": 0.1, "mean_absolute_difference_as_percent_of_the_mean_size": 0.0, "mean_absolute_difference_in_changes_between_members_as_percent_of_their_mean_size": 1.6}}}, {"quantity": "shift from free NMe3's N bonded to 3 C, in eV", "methods_and_checks": ["Plane-wave PAW DFT in VASP 6.6.1, as the difference of total energies with and without a core hole, corrected on a surface for the hole's periodic images. Each functional takes the same structure, which r²SCAN+rVV10 in our DFT code relaxed, mostly from a learned potential's proposal. Each element's binding energies are tied to one measured line, so the functionals' agreement on their size shows little, and it's their changes between members that test them. The runs have a frozen core, and on our test molecules r²SCAN's 2p shifts of Al, Si, P and S were on average 6 to 7% larger than all-electron PySCF's, by up to 0.6 eV, and some metals' were off by as large a share or more. A small shift whose initial- and final-state parts nearly cancel can be off by a larger one. A member with unlike atoms of an element gives the sort that its note names. Unless the quantity names an element, that atom can be of another element from one member to the next, as the one that binds comes first. Outside metals each face has its own zero, its vacuum level, so a change of binding energy between faces includes that of their potentials, and spectra wouldn't show it as it stands. Members can differ in their site and coverage, and their own records have the known errors."], "members": [{"member": "bare monoclinic HfO₂(-111)", "note": "1s of N in NMe3, bonded to 3 C, and to Hf of the surface; counted from free NMe3's N bonded to 3 C; its sort is unchecked against measurements", "r²SCAN": 0.78, "HSE06": 0.81, "PBEsol": 0.73}, {"member": "fluorinated monoclinic HfO₂(-111), with 18.3 F per nm²", "note": "1s of N in NMe3, bonded to 3 C, and to Hf of the surface; counted from free NMe3's N bonded to 3 C; its sort is unchecked against measurements", "r²SCAN": 1.92, "HSE06": 2.01, "PBEsol": 1.84}, {"member": "hydroxylated monoclinic HfO₂(-111), with 2.3 terminal OH and 2.3 bridging OH per nm²", "note": "1s of N in NMe3, bonded to 3 C, and to Hf of the surface; counted from free NMe3's N bonded to 3 C; its sort is unchecked against measurements", "r²SCAN": 0.07, "HSE06": 0.1, "PBEsol": 0.01}], "agreement": {"margin": 0.1, "all methods": {"on_each_member's_sign": {"agree": 2, "disagree": 0, "too_close_to_tell": 1}, "on_each_pair's_order": {"agree": 3, "disagree": 0}}, "HSE06 against r²SCAN": {"on_each_member's_sign": {"agree": 2, "disagree": 0, "too_close_to_tell": 1}, "on_each_pair's_order": {"agree": 3, "disagree": 0}, "mean_difference": 0.05, "mean_absolute_difference_as_percent_of_the_mean_size": 5.4, "mean_absolute_difference_in_changes_between_members_as_percent_of_their_mean_size": 3.2}, "PBEsol against r²SCAN": {"on_each_member's_sign": {"agree": 2, "disagree": 0, "too_close_to_tell": 1}, "on_each_pair's_order": {"agree": 3, "disagree": 0}, "mean_difference": -0.0633, "mean_absolute_difference_as_percent_of_the_mean_size": 6.9, "mean_absolute_difference_in_changes_between_members_as_percent_of_their_mean_size": 1.6}}}, {"quantity": "C 1s binding energy from the clean face's vacuum level, in eV", "methods_and_checks": ["Plane-wave PAW DFT in VASP 6.6.1, as the difference of total energies with and without a core hole, corrected on a surface for the hole's periodic images. Each functional takes the same structure, which r²SCAN+rVV10 in our DFT code relaxed, mostly from a learned potential's proposal. Each element's binding energies are tied to one measured line, so the functionals' agreement on their size shows little, and it's their changes between members that test them. The runs have a frozen core, and on our test molecules r²SCAN's 2p shifts of Al, Si, P and S were on average 6 to 7% larger than all-electron PySCF's, by up to 0.6 eV, and some metals' were off by as large a share or more. A small shift whose initial- and final-state parts nearly cancel can be off by a larger one. A member with unlike atoms of an element gives the sort that its note names. Unless the quantity names an element, that atom can be of another element from one member to the next, as the one that binds comes first. Outside metals each face has its own zero, its vacuum level, so a change of binding energy between faces includes that of their potentials, and spectra wouldn't show it as it stands. Members can differ in their site and coverage, and their own records have the known errors."], "members": [{"member": "bare monoclinic HfO₂(-111)", "note": "1s of C in NMe3, bonded to 3 H and N; its sort is unchecked against measurements", "r²SCAN": 291.26, "HSE06": 291.3, "PBEsol": 291.19}, {"member": "fluorinated monoclinic HfO₂(-111), with 18.3 F per nm²", "note": "1s of C in NMe3, bonded to 3 H and N; its sort is unchecked against measurements", "r²SCAN": 292.05, "HSE06": 292.12, "PBEsol": 291.97}, {"member": "hydroxylated monoclinic HfO₂(-111), with 2.3 terminal OH and 2.3 bridging OH per nm²", "note": "1s of C in NMe3, bonded to 3 H and N; its sort is unchecked against measurements", "r²SCAN": 290.51, "HSE06": 290.56, "PBEsol": 290.43}], "agreement": {"margin": 0.1, "all methods": {"on_each_member's_sign": {"agree": 3, "disagree": 0}, "on_each_pair's_order": {"agree": 3, "disagree": 0}}, "HSE06 against r²SCAN": {"on_each_member's_sign": {"agree": 3, "disagree": 0}, "on_each_pair's_order": {"agree": 3, "disagree": 0}, "mean_difference": 0.0533, "mean_absolute_difference_as_percent_of_the_mean_size": 0.0, "mean_absolute_difference_in_changes_between_members_as_percent_of_their_mean_size": 1.9}, "PBEsol against r²SCAN": {"on_each_member's_sign": {"agree": 3, "disagree": 0}, "on_each_pair's_order": {"agree": 3, "disagree": 0}, "mean_difference": -0.0767, "mean_absolute_difference_as_percent_of_the_mean_size": 0.0, "mean_absolute_difference_in_changes_between_members_as_percent_of_their_mean_size": 0.6}}}, {"quantity": "shift from free NMe3's C bonded to 3 H and N, in eV", "methods_and_checks": ["Plane-wave PAW DFT in VASP 6.6.1, as the difference of total energies with and without a core hole, corrected on a surface for the hole's periodic images. Each functional takes the same structure, which r²SCAN+rVV10 in our DFT code relaxed, mostly from a learned potential's proposal. Each element's binding energies are tied to one measured line, so the functionals' agreement on their size shows little, and it's their changes between members that test them. The runs have a frozen core, and on our test molecules r²SCAN's 2p shifts of Al, Si, P and S were on average 6 to 7% larger than all-electron PySCF's, by up to 0.6 eV, and some metals' were off by as large a share or more. A small shift whose initial- and final-state parts nearly cancel can be off by a larger one. A member with unlike atoms of an element gives the sort that its note names. Unless the quantity names an element, that atom can be of another element from one member to the next, as the one that binds comes first. Outside metals each face has its own zero, its vacuum level, so a change of binding energy between faces includes that of their potentials, and spectra wouldn't show it as it stands. Members can differ in their site and coverage, and their own records have the known errors."], "members": [{"member": "bare monoclinic HfO₂(-111)", "note": "1s of C in NMe3, bonded to 3 H and N; counted from free NMe3's C bonded to 3 H and N; its sort is unchecked against measurements", "r²SCAN": -0.01, "HSE06": 0.01, "PBEsol": -0.09}, {"member": "fluorinated monoclinic HfO₂(-111), with 18.3 F per nm²", "note": "1s of C in NMe3, bonded to 3 H and N; counted from free NMe3's C bonded to 3 H and N; its sort is unchecked against measurements", "r²SCAN": 0.78, "HSE06": 0.84, "PBEsol": 0.69}, {"member": "hydroxylated monoclinic HfO₂(-111), with 2.3 terminal OH and 2.3 bridging OH per nm²", "note": "1s of C in NMe3, bonded to 3 H and N; counted from free NMe3's C bonded to 3 H and N; its sort is unchecked against measurements", "r²SCAN": -0.76, "HSE06": -0.73, "PBEsol": -0.85}], "agreement": {"margin": 0.1, "all methods": {"on_each_member's_sign": {"agree": 2, "disagree": 0, "too_close_to_tell": 1}, "on_each_pair's_order": {"agree": 3, "disagree": 0}}, "HSE06 against r²SCAN": {"on_each_member's_sign": {"agree": 2, "disagree": 0, "too_close_to_tell": 1}, "on_each_pair's_order": {"agree": 3, "disagree": 0}, "mean_difference": 0.0367, "mean_absolute_difference_as_percent_of_the_mean_size": 7.1, "mean_absolute_difference_in_changes_between_members_as_percent_of_their_mean_size": 2.6}, "PBEsol against r²SCAN": {"on_each_member's_sign": {"agree": 2, "disagree": 0, "too_close_to_tell": 1}, "on_each_pair's_order": {"agree": 3, "disagree": 0}, "mean_difference": -0.0867, "mean_absolute_difference_as_percent_of_the_mean_size": 16.8, "mean_absolute_difference_in_changes_between_members_as_percent_of_their_mean_size": 0.6}}}, {"quantity": "shift from the substrate's own line, of a surface atom that the species has changed, in eV", "methods_and_checks": ["Plane-wave PAW DFT in VASP 6.6.1, as the difference of total energies with and without a core hole, corrected on a surface for the hole's periodic images. Each functional takes the same structure, which r²SCAN+rVV10 in our DFT code relaxed, mostly from a learned potential's proposal. Each element's binding energies are tied to one measured line, so the functionals' agreement on their size shows little, and it's their changes between members that test them. The runs have a frozen core, and on our test molecules r²SCAN's 2p shifts of Al, Si, P and S were on average 6 to 7% larger than all-electron PySCF's, by up to 0.6 eV, and some metals' were off by as large a share or more. A small shift whose initial- and final-state parts nearly cancel can be off by a larger one. A member with unlike atoms of an element gives the sort that its note names. Unless the quantity names an element, that atom can be of another element from one member to the next, as the one that binds comes first. Outside metals each face has its own zero, its vacuum level, so a change of binding energy between faces includes that of their potentials, and spectra wouldn't show it as it stands. Members can differ in their site and coverage, and their own records have the known errors."], "members": [{"member": "bare monoclinic HfO₂(-111)", "note": "4f7/2 of surface Hf bonded to 6 O, and to N of the species; its sort is unchecked against measurements", "r²SCAN": 0.06, "HSE06": 0.08, "PBEsol": 0.05}, {"member": "fluorinated monoclinic HfO₂(-111), with 18.3 F per nm²", "note": "4f7/2 of surface Hf bonded to 3 O and 4 F, and to N of the species; its sort is unchecked against measurements", "r²SCAN": 1.07, "HSE06": 1.11, "PBEsol": 1.03}, {"member": "hydroxylated monoclinic HfO₂(-111), with 2.3 terminal OH and 2.3 bridging OH per nm²", "note": "4f7/2 of surface Hf bonded to 6 O, and to N of the species; its sort is unchecked against measurements", "r²SCAN": -0.14, "HSE06": -0.13, "PBEsol": -0.13}], "agreement": {"margin": 0.1, "all methods": {"on_each_member's_sign": {"agree": 2, "disagree": 0, "too_close_to_tell": 1}, "on_each_pair's_order": {"agree": 3, "disagree": 0}}, "HSE06 against r²SCAN": {"on_each_member's_sign": {"agree": 2, "disagree": 0, "too_close_to_tell": 1}, "on_each_pair's_order": {"agree": 3, "disagree": 0}, "mean_difference": 0.0233, "mean_absolute_difference_as_percent_of_the_mean_size": 5.5, "mean_absolute_difference_in_changes_between_members_as_percent_of_their_mean_size": 2.5}, "PBEsol against r²SCAN": {"on_each_member's_sign": {"agree": 2, "disagree": 0, "too_close_to_tell": 1}, "on_each_pair's_order": {"agree": 3, "disagree": 0}, "mean_difference": -0.0133, "mean_absolute_difference_as_percent_of_the_mean_size": 4.7, "mean_absolute_difference_in_changes_between_members_as_percent_of_their_mean_size": 4.1}}}]}